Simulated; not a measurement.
{"formula": "NpCoC2", "space_group": "Amm2", "property": "Bader charges", "method": {"name": "r²SCAN, with Bader's analysis of the density", "program": "our DFT code", "known_error": "In our tests on over 100 crystals, our DFT code's and VASP's mean charges of an element differed by 0.01 e in the median, and by about 0.3 e at most, in perchlorates, where our DFT code's match a calculation with all the electrons."}, "notes": ["A Bader charge is not an oxidation state: in a salt it's usually smaller, and in an alloy it also counts how the atoms share the space.", "Our own script averages the atoms' charges, and gives any maximum of the density on a bond between two like atoms of a non-metal or metalloid to those atoms.", "Electrons between the atoms, as in an electride, count as an atom's unless the density has a maximum there.", "The values leave out spin–orbit coupling.", "The remaining notes are on the crystal's structure and ground state.", "A partly filled 5f shell has several states in r²SCAN, and a calculation can end in one that is up to 0.1 eV per atom above the lowest, with another gap and another ranking of the magnetic orders. In our tests, r²SCAN's volumes for metals with moments on uranium, plutonium or americium ran from 6% too small to 15% too large.", "The ground state's moments on neptunium are the spins alone, without the orbital moments that spin–orbit coupling brings. The real moments on neptunium, and their order, may be quite different, and in many such metals they vanish.", "DFT can miss strong correlation in the 5f bands of neptunium, so the real states at the Fermi level may be quite different.", "r²SCAN can give a metal moments that are too large, or that the real one lacks, and can choose the wrong order."], "caution": "The crystal's structure or ground state is in some doubt; see the notes after the results.", "structure": {"cell": {"a": 3.666, "b": 4.434, "c": 6.099}, "sites": [["Np", "2a", 0, 0, 0], ["Co", "2b", 0.5, 0, 0.3963], ["C", "4e", 0.5, 0.1571, 0.6973]], "relaxed_in": "r²SCAN", "starting_structure": "a calculated one, made by putting other elements into a structure from the Materials Project or the Crystallography Open Database and relaxing it with the learned potential PET-OMat"}, "values": {"mean_charges_e": {"Np": 1.72, "Co": 0.19, "C": -0.95}, "mean_basin_volumes_Å3": {"Np": 18.2, "Co": 11.6, "C": 9.9}}, "ground_state": {"method": "r²SCAN", "program": "our DFT code", "energy_above_hull_meV_per_atom": 0, "magnetic_order": "antiferromagnetic", "kind_of_order_is_decided_in_this_method": false}, "notes_on_the_results": {"notes": ["The remaining notes are on the crystal's structure and ground state.", "Learned potentials relaxed some other structures of this formula and put them higher, and DFT didn't calculate them, so one may still be lower.", "The magnetic order is undecided, since the lowest states are too close to rank with confidence.", "Spin–orbit coupling takes the ground state's density of states at the Fermi level from 0.40 to 0.51 per eV per atom."]}, "run_times": {"this_property": ["Our DFT code, r²SCAN single point with Bader charges (8 atoms, 2,268 k-points, spin-polarised): 2.2 min on 16 vCPUs (Intel Xeon)."]}}